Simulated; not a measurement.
{"material": "Ba₀.₅Sr₀.₅Hf₀.₂₅Sn₀.₇₅O₃/Ba₀.₅Sr₀.₅Zr₀.₂₅Ti₀.₇₅O₃ on KTaO₃(001)", "family": "junctions of perovskite oxides", "design": {"substrate": "KTaO3", "face": "001", "first": "Ba0.5Sr0.5Hf0.25Sn0.75O3", "second": "Ba0.5Sr0.5Zr0.25Ti0.75O3"}, "junction": "Ba₀.₅Sr₀.₅Hf₀.₂₅Sn₀.₇₅O₃/Ba₀.₅Sr₀.₅Zr₀.₂₅Ti₀.₇₅O₃ on KTaO₃(001)", "structure": "perovskite", "substrate": "KTaO₃", "face": "(001)", "method": {"program": "dft", "version": "0.2.0 for most permittivities and relaxations of superlattices", "settings": "PAW at 520 eV. Each layer is relaxed in r²SCAN as a strained bulk crystal. Its band edges are those of a dielectric-dependent hybrid, which is PBE0 with its share of exact exchange set once to the inverse of the layer's electronic permittivity in r²SCAN. r²SCAN adds the shifts from a finer k-mesh and from spin–orbit coupling. The potentials at the atoms of an r²SCAN superlattice line up the two layers, whose middles are held while the interfaces relax, and the barriers are the mean of its two interfaces'."}, "check_against_measurements": {"summary": "The barrier for holes was compared with five measured junctions (Schafranek et al., 2011; Treske et al., 2015; Baniecki et al., 2017; Kim et al., 2019; Hoffmann et al., 2026), which are too few for a verdict. Two of the five are photoemission values that their authors think 0.3 and 0.4 eV too small, and two more junctions were left out since laboratories disagree. Its mean error was 0.58 eV in a value, more than the measured values' mean size of 0.34 eV, and 0.43 eV in a change between two junctions, which beats predicting no change (0.73 eV) only through one of the five. Two barriers calculated as 1.1 eV were measured as 0.16 and 0.30 eV, and one calculated as −0.54 eV as 0.15 eV. HSE06, which hadn't been chosen beforehand, did better on the same five, with 0.37 eV in a value and 0.16 eV in a change. The barrier for electrons did worse than predicting no change, with a mean error of 1.2 eV on six junctions, whose values were derived from valence offsets and gaps, or from tunnelling fits that their authors call underestimates (Kim et al., 2017 and 2019; Cho et al., 2021). Alloys and the gaps are unchecked.", "properties": {"barrier for holes": {"bar": "missed, with too few cases, an error in a change of 0.43 eV, against a bar of 0.35 and 0.73 for predicting no change, and an error in a value of 0.58 eV, against a bar of 0.17", "least_change_taken_as_resolved": "0.75 eV"}}, "failed": {"barrier for electrons": "an error in a change of 0.83 eV, against a bar of 0.13 and 0.27 for predicting no change"}}, "warnings": "An alloy is one small ordered cell, the interfaces are undoped, and the atoms don't vibrate. Whether a layer could be grown, or would relax its strain, separate or take another structure, is untested. Each bulk layer keeps a centre of inversion, so a ferroelectric is calculated unpolarised. The superlattice's free planes can polarise. In five junctions with a titanate, barring their moves in the plane changed the r²SCAN line-up by up to 0.05 eV. Relaxed in the DFT code's r²SCAN, eleven alloys' lattice constants lay from 0.1% below to 0.8% above the interpolated ones, so an alloy's strains can be out by that much. Two B cations in equal amounts are in rock-salt order, whose gap may be far from a random alloy's. The layers share an AO plane at one interface and a BO₂ plane at the other, and the barriers are the mean of the two. Those planes leave no charge even where the cations' valences differ, so any electron gas is left out.", "definitions": "The barrier for electrons is the second layer's conduction edge less the first's, and that for holes is the first's valence edge less the second's. Of the four methods, the last is the result, and the only one that the check against measurements speaks of. The substrate only sets the lattice in the plane. Strain is positive under tension, against a lattice that in an alloy is interpolated linearly between calculated ones.", "barriers_from_the_first_layer_into_the_second_eV": {"r²SCAN": {"electrons": -1.011, "holes": -0.281}, "HSE06": {"electrons": -0.812, "holes": -0.36}, "dielectric-dependent hybrid": {"electrons": -1.002, "holes": -0.703}, "that hybrid with spin–orbit coupling": {"electrons": -1.007, "holes": -0.704}}, "calculated_alignment": "straddling (type I)", "layers": [{"material": "Ba₀.₅Sr₀.₅Hf₀.₂₅Sn₀.₇₅O₃", "is_an_ordered_model_of_an_alloy": true, "strains_along_the_cell_vectors_in_the_plane_percent": [-2.67, -2.67], "principal_strains_in_the_plane_percent": [-2.67, -2.67], "strain_along_the_growth_percent": 2.48, "mean_bonds_A": {"Hf–O": 2.058, "Sn–O": 2.046}, "mean_B_O_B_angles_degrees": {"in the plane": 161.0, "across the plane": 179.9}, "electronic_permittivity_r2scan": 4.07, "share_of_exact_exchange": 0.245, "orbitals_of_the_edges_r2scan": {"valence": {"O 2p": 0.982, "Ba 5p": 0.011}, "conduction": {"O 2s": 0.236, "O 2p": 0.171, "Hf 6s": 0.029, "Sn 5s": 0.464, "Ba 5s": 0.006, "Ba 6s": 0.045, "Sr 5s": 0.036}}, "gap_eV": {"r²SCAN": 3.564, "HSE06": 4.525, "dielectric-dependent hybrid": 5.216, "that hybrid with spin–orbit coupling": 5.22}, "structure_before_relaxing_A": {"symbols": ["O", "O", "O", "O", "O", "O", "O", "O", "O", "O", "O", "O", "Hf", "Sn", "Sn", "Sn", "Ba", "Sr", "Ba", "Sr"], "cell": [[5.643, 0.0, 0.0], [0.0, 5.643, 0.0], [0.0, 0.0, 8.334408]], "positions": [[1.269675, 1.551825, -0.20835], [4.091175, 1.269675, 0.20835], [1.551825, 4.373325, -0.20835], [4.373325, 4.091175, 0.20835], [0.282163, 0.0, 2.083602], [2.539337, 2.8215, 2.083602], [1.551825, 1.269675, 4.375554], [4.373325, 1.551825, 3.958854], [1.269675, 4.091175, 4.375554], [4.091175, 4.373325, 3.958854], [-0.282163, 0.0, 6.250806], [3.103663, 2.8215, 6.250806], [0.0, 0.0, 0.0], [2.8215, 2.8215, 0.0], [0.0, 0.0, 4.167204], [2.8215, 2.8215, 4.167204], [2.8215, 0.0, 2.083602], [0.0, 2.8215, 2.083602], [2.8215, 0.0, 6.250806], [0.0, 2.8215, 6.250806]]}, "structure_after_relaxing_A": {"symbols": ["O", "O", "O", "O", "O", "O", "O", "O", "O", "O", "O", "O", "Hf", "Sn", "Sn", "Sn", "Ba", "Sr", "Ba", "Sr"], "cell": [[5.643, 0.0, 0.0], [0.0, 5.643, 0.0], [1.5e-05, -0.00043, 8.403687]], "positions": [[1.160895, 1.677402, 8.402563], [4.008021, 1.200351, 0.000684], [1.634994, 4.44222, 8.403003], [4.48212, 3.965168, 0.001124], [0.000977, 2.5e-05, 2.106643], [2.819665, 2.821322, 2.111367], [1.618634, 1.202368, 4.202781], [4.491698, 1.669443, 4.200826], [1.151317, 3.973127, 4.202862], [4.024381, 4.440202, 4.200907], [5.642038, -0.000455, 6.297044], [2.823351, 2.821249, 6.29232], [0.0, 0.0, 0.0], [2.8215, 2.8215, 0.0], [8e-06, -0.000215, 4.201844], [2.821508, 2.821285, 4.201844], [2.821565, -9.4e-05, 2.111787], [0.000432, 2.821443, 2.116645], [2.821451, -0.000335, 6.2919], [-0.000417, 2.821127, 6.287042]]}}, {"material": "Ba₀.₅Sr₀.₅Zr₀.₂₅Ti₀.₇₅O₃", "is_an_ordered_model_of_an_alloy": true, "strains_along_the_cell_vectors_in_the_plane_percent": [-0.28, -0.28], "principal_strains_in_the_plane_percent": [-0.28, -0.28], "strain_along_the_growth_percent": 0.45, "mean_bonds_A": {"Zr–O": 2.071, "Ti–O": 1.978}, "mean_B_O_B_angles_degrees": {"in the plane": 176.2, "across the plane": 180.0}, "electronic_permittivity_r2scan": 5.37, "share_of_exact_exchange": 0.186, "orbitals_of_the_edges_r2scan": {"valence": {"O 2p": 0.997}, "conduction": {"Ti 3d": 0.995}}, "gap_eV": {"r²SCAN": 2.273, "HSE06": 3.353, "dielectric-dependent hybrid": 3.511, "that hybrid with spin–orbit coupling": 3.508}, "structure_before_relaxing_A": {"symbols": ["O", "O", "O", "O", "O", "O", "O", "O", "O", "O", "O", "O", "Zr", "Ti", "Ti", "Ti", "Ba", "Sr", "Ba", "Sr"], "cell": [[5.643, 0.0, 0.0], [0.0, 5.643, 0.0], [0.0, 0.0, 8.017609]], "positions": [[1.269675, 1.551825, -0.200416], [4.091175, 1.269675, 0.200416], [1.551825, 4.373325, -0.200416], [4.373325, 4.091175, 0.200416], [0.282184, 0.0, 2.004402], [2.539316, 2.8215, 2.004402], [1.269675, 1.551825, 4.20922], [4.091175, 1.269675, 3.808388], [1.551825, 4.373325, 4.20922], [4.373325, 4.091175, 3.808388], [-0.282184, 0.0, 6.013207], [3.103684, 2.8215, 6.013207], [0.0, 0.0, 0.0], [2.8215, 2.8215, 0.0], [0.0, 0.0, 4.008804], [2.8215, 2.8215, 4.008804], [2.8215, 0.0, 2.004402], [0.0, 2.8215, 2.004402], [2.8215, 0.0, 6.013207], [0.0, 2.8215, 6.013207]]}, "structure_after_relaxing_A": {"symbols": ["O", "O", "O", "O", "O", "O", "O", "O", "O", "O", "O", "O", "Zr", "Ti", "Ti", "Ti", "Ba", "Sr", "Ba", "Sr"], "cell": [[5.643, 0.0, 0.0], [0.0, 5.643, 0.0], [4.3e-05, -2e-06, 8.040193]], "positions": [[1.367184, 1.546124, 8.040326], [4.132648, 1.404472, 7.9e-05], [1.510395, 4.238527, 8.040115], [4.275859, 4.096874, -0.000133], [4e-06, -0.000165, 2.085343], [2.821545, 2.821619, 2.039738], [1.399497, 1.423225, 4.019978], [4.264592, 1.444081, 4.020018], [1.378451, 4.198918, 4.020176], [4.243546, 4.219774, 4.020215], [5.643039, 0.000163, 5.95485], [2.821498, 2.821379, 6.000455], [0.0, 0.0, 0.0], [2.8215, 2.8215, 0.0], [2.2e-05, -1e-06, 4.020097], [2.821522, 2.821499, 4.020097], [2.821522, 1.1e-05, 2.05416], [2.5e-05, 2.82151, 2.078056], [2.821521, -1.3e-05, 5.986034], [1.9e-05, 2.821488, 5.962138]]}}], "superlattice": {"thicknesses_A": {"Ba₀.₅Sr₀.₅Hf₀.₂₅Sn₀.₇₅O₃": 23.1, "Ba₀.₅Sr₀.₅Zr₀.₂₅Ti₀.₇₅O₃": 26.1}, "atoms_held": [1, 3, 6, 8, 11, 14, 17, 20, 23, 26, 29, 31, 34, 36, 39, 42, 45, 48, 51, 53, 56, 59, 63, 66, 70, 73, 76, 79, 82, 85, 89, 92, 95, 98, 102, 105, 108, 111, 115, 118], "structure_before_relaxing_A": {"symbols": ["O", "O", "O", "O", "O", "O", "O", "O", "O", "O", "O", "O", "O", "O", "O", "O", "O", "O", "O", "O", "O", "O", "O", "O", "O", "O", "O", "O", "O", "O", "O", "O", "O", "Hf", "Hf", "Hf", "Sn", "Sn", "Sn", "Sn", "Sn", "Sn", "Sn", "Sn", "Ba", "Ba", "Ba", "Sr", "Sr", "Sr", "Ba", "Ba", "Sr", "Sr", "Sr", "O", "O", "O", "O", "O", "O", "O", "O", "O", "O", "O", "O", "O", "O", "O", "O", "O", "O", "O", "O", "O", "O", "O", "O", "O", "O", "O", "O", "O", "O", "O", "O", "O", "O", "O", "O", "O", "O", "O", "Zr", "Zr", "Zr", "Ti", "Ti", "Ti", "Ti", "Ti", "Ti", "Ti", "Ti", "Ti", "Ti", "Ba", "Ba", "Ba", "Sr", "Sr", "Sr", "Ba", "Ba", "Ba", "Ba", "Sr", "Sr", "Sr"], "cell": [[5.643, 0.0, 0.0], [0.0, 5.643, 0.0], [0.000181, -0.001189, 49.240766]], "positions": [[1.161061, 1.676643, 49.239642], [1.160895, 1.677402, 8.402563], [1.16091, 1.676972, 16.80625], [4.008036, 1.199921, 8.404371], [4.008051, 1.199491, 16.808058], [1.63516, 4.441461, 49.240082], [1.634994, 4.44222, 8.403003], [1.635009, 4.44179, 16.80669], [4.482135, 3.964738, 8.404811], [4.48215, 3.964308, 16.808498], [0.000977, 2.5e-05, 2.106643], [0.000992, 5.642595, 10.51033], [0.001007, 5.642165, 18.914017], [2.819665, 2.821322, 2.111367], [2.81968, 2.820892, 10.515054], [2.819695, 2.820462, 18.918741], [1.618634, 1.202368, 4.202781], [1.618649, 1.201938, 12.606468], [1.618664, 1.201508, 21.010155], [4.491698, 1.669443, 4.200826], [4.491713, 1.669013, 12.604513], [4.491728, 1.668583, 21.0082], [1.151317, 3.973127, 4.202862], [1.151332, 3.972697, 12.606549], [1.151347, 3.972267, 21.010236], [4.024381, 4.440202, 4.200907], [4.024396, 4.439772, 12.604594], [4.024411, 4.439342, 21.008281], [5.642038, 5.642545, 6.297044], [5.642053, 5.642115, 14.700731], [2.823351, 2.821249, 6.29232], [2.823366, 2.820819, 14.696007], [2.823381, 2.820389, 23.099694], [-0.0, -0.0, -0.0], [5.643015, 5.64257, 8.403687], [5.64303, 5.64214, 16.807374], [2.821515, 2.82107, 8.403687], [2.82153, 2.82064, 16.807374], [5.643008, 5.642785, 4.201844], [5.643023, 5.642355, 12.605531], [5.643038, 5.641925, 21.009218], [2.821508, 2.821285, 4.201844], [2.821523, 2.820855, 12.605531], [2.821538, 2.820425, 21.009218], [2.821565, 5.642906, 2.111787], [2.82158, 5.642476, 10.515474], [2.821595, 5.642046, 18.919161], [0.000432, 2.821443, 2.116645], [0.000447, 2.821013, 10.520332], [0.000462, 2.820583, 18.924019], [2.821451, 5.642665, 6.2919], [2.821466, 5.642235, 14.695587], [5.642583, 2.821127, 6.287042], [5.642598, 2.820697, 14.690729], [5.642613, 2.820267, 23.094416], [1.367193, 1.544943, 25.12032], [1.367236, 1.544941, 33.160513], [1.367279, 1.544939, 41.200706], [4.1327, 1.403289, 25.120266], [4.132743, 1.403287, 33.160459], [4.132786, 1.403285, 41.200652], [4.132648, 1.404472, 7.9e-05], [1.510404, 4.237346, 25.120109], [1.510447, 4.237344, 33.160302], [1.51049, 4.237342, 41.200495], [4.275911, 4.095691, 25.120054], [4.275954, 4.095689, 33.160247], [4.275997, 4.095687, 41.20044], [4.27604, 4.095685, 49.240633], [5.643056, 5.641652, 27.20553], [5.643099, 5.64165, 35.245723], [5.643142, 5.641648, 43.285916], [2.821597, 2.820436, 27.159925], [2.82164, 2.820434, 35.200118], [2.821683, 2.820432, 43.240311], [1.399549, 1.422042, 29.140165], [1.399592, 1.42204, 37.180358], [1.399635, 1.422038, 45.220551], [4.264644, 1.442898, 29.140205], [4.264687, 1.442896, 37.180398], [4.26473, 1.442894, 45.220591], [1.378503, 4.197735, 29.140363], [1.378546, 4.197733, 37.180556], [1.378589, 4.197731, 45.220749], [4.243598, 4.218591, 29.140402], [4.243641, 4.218589, 37.180595], [4.243684, 4.218587, 45.220788], [5.643048, 5.641982, 23.034844], [5.643091, 5.64198, 31.075037], [5.643134, 5.641978, 39.11523], [0.000177, -0.001024, 47.155423], [2.82155, 2.820196, 31.120642], [2.821593, 2.820194, 39.160835], [2.821636, 2.820192, 47.201028], [5.643052, 5.641817, 25.120187], [5.643095, 5.641815, 33.16038], [5.643138, 5.641813, 41.200573], [2.821552, 2.820317, 25.120187], [2.821595, 2.820315, 33.16038], [2.821638, 2.820313, 41.200573], [2.8215, 2.8215, -0.0], [5.643074, 5.641816, 29.140284], [5.643117, 5.641814, 37.180477], [5.64316, 5.641812, 45.22067], [2.821574, 2.820316, 29.140284], [2.821617, 2.820314, 37.180477], [2.82166, 2.820312, 45.22067], [2.821574, 5.641828, 27.174347], [2.821617, 5.641826, 35.21454], [2.82166, 5.641824, 43.254733], [5.643077, 2.820327, 27.198243], [5.64312, 2.820325, 35.238436], [0.000163, 2.820323, 43.278629], [2.82153, 5.641806, 23.066028], [2.821573, 5.641804, 31.106221], [2.821616, 5.641802, 39.146414], [2.821659, 5.6418, 47.186607], [5.643071, 2.820305, 31.082325], [5.643114, 2.820303, 39.122518], [5.643157, 2.820301, 47.162711]]}, "structure_after_relaxing_A": {"symbols": ["O", "O", "O", "O", "O", "O", "O", "O", "O", "O", "O", "O", "O", "O", "O", "O", "O", "O", "O", "O", "O", "O", "O", "O", "O", "O", "O", "O", "O", "O", "O", "O", "O", "Hf", "Hf", "Hf", "Sn", "Sn", "Sn", "Sn", "Sn", "Sn", "Sn", "Sn", "Ba", "Ba", "Ba", "Sr", "Sr", "Sr", "Ba", "Ba", "Sr", "Sr", "Sr", "O", "O", "O", "O", "O", "O", "O", "O", "O", "O", "O", "O", "O", "O", "O", "O", "O", "O", "O", "O", "O", "O", "O", "O", "O", "O", "O", "O", "O", "O", "O", "O", "O", "O", "O", "O", "O", "O", "O", "Zr", "Zr", "Zr", "Ti", "Ti", "Ti", "Ti", "Ti", "Ti", "Ti", "Ti", "Ti", "Ti", "Ba", "Ba", "Ba", "Sr", "Sr", "Sr", "Ba", "Ba", "Ba", "Ba", "Sr", "Sr", "Sr"], "cell": [[5.643, 0.0, 0.0], [0.0, 5.643, 0.0], [0.000181, -0.001189, 49.240766]], "positions": [[1.344068, 1.555947, 49.260708], [1.160895, 1.677402, 8.402563], [1.16122, 1.676325, 16.802833], [4.008036, 1.199921, 8.404371], [4.008985, 1.200108, 16.804209], [1.517449, 4.255771, 49.265842], [1.634994, 4.44222, 8.403003], [1.634034, 4.441223, 16.803295], [4.482135, 3.964738, 8.404811], [4.481941, 3.965016, 16.804393], [0.00022, 0.000527, 2.110668], [0.000992, 5.642595, 10.51033], [0.000401, 5.642316, 18.90382], [2.819726, 2.822303, 2.051473], [2.81968, 2.820892, 10.515054], [2.820615, 2.820623, 18.914728], [1.630814, 1.192368, 4.177918], [1.618649, 1.201938, 12.606468], [1.626052, 1.197137, 21.003463], [4.499727, 1.678228, 4.175015], [4.491713, 1.669013, 12.604513], [4.494946, 1.675152, 21.003422], [1.144697, 3.963498, 4.177131], [1.151332, 3.972697, 12.606549], [1.147897, 3.96612, 21.004198], [4.012819, 4.450419, 4.177714], [4.024396, 4.439772, 12.604594], [4.016903, 4.444079, 21.002828], [5.642748, 5.643153, 6.288759], [5.642053, 5.642115, 14.700731], [2.823205, 2.821011, 6.279114], [2.823366, 2.820819, 14.696007], [2.821803, 2.820583, 23.120388], [0.00355, 0.000364, 0.036694], [5.643015, 5.64257, 8.403687], [5.64296, 5.642212, 16.798436], [2.821515, 2.82107, 8.403687], [2.821569, 2.820691, 16.807117], [5.643931, 5.641907, 4.194852], [5.643023, 5.642355, 12.605531], [5.642968, 5.642166, 20.981178], [2.823157, 2.820641, 4.170764], [2.821523, 2.820855, 12.605531], [2.821416, 2.820633, 21.011144], [2.824811, 5.640467, 2.058695], [2.82158, 5.642476, 10.515474], [2.821501, 5.642128, 18.913251], [0.006828, 2.817909, 2.057395], [0.000447, 2.821013, 10.520332], [0.000136, 2.820661, 18.918444], [2.821831, 5.642608, 6.279983], [2.821466, 5.642235, 14.695587], [5.643279, 2.820636, 6.273144], [5.642598, 2.820697, 14.690729], [5.642868, 2.820518, 23.105997], [1.332369, 1.57829, 25.145123], [1.367236, 1.544941, 33.160513], [1.36653, 1.546526, 41.21055], [4.101569, 1.371375, 25.138259], [4.132743, 1.403287, 33.160459], [4.130566, 1.400833, 41.209668], [4.123514, 1.38308, 0.027664], [1.541472, 4.269838, 25.137933], [1.510447, 4.237344, 33.160302], [1.514044, 4.239325, 41.210001], [4.310711, 4.062905, 25.145347], [4.275954, 4.095689, 33.160247], [4.278386, 4.093301, 41.209239], [4.295343, 4.088693, 49.260499], [5.643132, 5.642091, 27.213745], [5.643099, 5.64165, 35.245723], [5.643637, 5.641102, 43.303561], [2.821423, 2.820613, 27.172154], [2.82164, 2.820434, 35.200118], [2.823402, 2.820044, 43.259037], [1.401512, 1.420136, 29.149356], [1.399592, 1.42204, 37.180358], [1.403673, 1.418025, 45.243903], [4.267101, 1.445495, 29.149457], [4.264687, 1.442896, 37.180398], [4.267317, 1.443565, 45.244305], [1.375987, 4.195461, 29.149603], [1.378546, 4.197733, 37.180556], [1.377214, 4.197141, 45.245351], [4.241639, 4.220818, 29.149336], [4.243641, 4.218589, 37.180595], [4.245162, 4.219714, 45.245436], [5.642688, 5.642257, 23.048327], [5.643065, 5.641997, 31.079366], [5.643134, 5.641978, 39.11523], [0.000499, 0.00186, 47.196], [2.821577, 2.820336, 31.127186], [2.821593, 2.820194, 39.160835], [2.82203, 2.818938, 47.22937], [5.642976, 5.642136, 25.128138], [5.643095, 5.641815, 33.16038], [5.643544, 5.641688, 41.211497], [2.821517, 2.82063, 25.133048], [2.821595, 2.820315, 33.16038], [2.822008, 2.820253, 41.207357], [2.824982, 2.82168, 0.028744], [5.643063, 5.64198, 29.146518], [5.643117, 5.641814, 37.180477], [5.647683, 5.635889, 45.250782], [2.821527, 2.820463, 29.147985], [2.821617, 2.820314, 37.180477], [2.827276, 2.814809, 45.242056], [2.821543, 5.642068, 27.192663], [2.821617, 5.641826, 35.21454], [2.823069, 5.641137, 43.27197], [5.643005, 2.820582, 27.215808], [5.64312, 2.820325, 35.238436], [0.00146, 2.819492, 43.296744], [2.821405, 5.642056, 23.107769], [2.821596, 5.641906, 31.112045], [2.821616, 5.641802, 39.146414], [2.826111, 5.637686, 47.211989], [5.643083, 2.820407, 31.089213], [5.643114, 2.820303, 39.122518], [5.651084, 2.81497, 47.190442]]}}, "run_times": ["r²SCAN relaxation of a strained layer in the DFT code, 4 runs (20 atoms): 42 to 106 s each on 16 vCPUs (AMD EPYC, Intel Xeon).", "r²SCAN bands and permittivity of a strained layer in the DFT code, 2 runs (20 atoms): 177 to 190 s each on 16 vCPUs (Intel Xeon).", "r²SCAN, HSE06, dielectric-dependent hybrid and spin–orbit levels of a strained layer in the DFT code, 2 runs (20 atoms): 230 to 326 s each on 16 vCPUs (AMD EPYC, Intel Xeon).", "r²SCAN relaxation of the superlattice (120 atoms): 280 s on 16 vCPUs (AMD EPYC)."]}